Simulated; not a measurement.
{"formula": "CaNiGe3", "space_group": "I4mm", "property": "electric field gradients and quadrupole couplings", "method": {"name": "r²SCAN", "program": "our DFT code", "known_error": "In our tests on 74 crystals, 83 quadrupole couplings of various elements lay typically 10% from the measured ones, and within 25% four times in five, though small ones can be far off."}, "notes": ["The gradients are for atoms at rest. Vzz is the tensor's principal value of largest size. A coupling is the size of eQVzz/h, for the isotope's tabulated quadrupole moment Q (Stone, IAEA, INDC(NDS)-0833, 2021). A site's number counts its element's sites in the structure's order.", "The gradient at Ni is less sure than the known error says. In our repeats of gradients over 0.3 × 10²¹ V/m² that passed our other checks, our DFT code's and VASP's sizes differed by over a quarter at 17 of 48 sites of Ni and 12 of 44 of Ir, against 4% of all others."], "caution": "Some of these results are doubtful; see the notes after them.", "structure": {"cell": {"a": 4.273, "c": 9.882}, "sites": [["Ca", "2a", 0, 0, 0], ["Ni", "2a", 0, 0, 0.348], ["Ge", "2a", 0, 0, 0.5806], ["Ge", "4b", 0, 0.5, 0.2466]], "relaxed_in": "r²SCAN", "starting_structure": "a calculated one from the Alexandria database"}, "values": {"sites": {"Ca": {"Vzz_1e21_V_per_m2": 0.71, "asymmetry": 0.0, "Vzz_axis": "along c (towards a neighbouring Ni)", "isotope": "43Ca", "quadrupole_coupling_size_MHz": 0.701, "highest_NQR_line_MHz": 0.15}, "Ni": {"Vzz_1e21_V_per_m2": -2.14, "asymmetry": 0.0, "isotope": "61Ni", "quadrupole_coupling_size_MHz": 8.39, "highest_NQR_line_MHz": 4.2}, "Ge1": {"Vzz_1e21_V_per_m2": -8.08, "asymmetry": 0.0, "isotope": "73Ge", "quadrupole_coupling_size_MHz": 38.3, "highest_NQR_line_MHz": 6.38}, "Ge2": {"Vzz_1e21_V_per_m2": 13.3, "asymmetry": 0.1, "isotope": "73Ge", "quadrupole_coupling_size_MHz": 63.2, "highest_NQR_line_MHz": 10.5}}}, "ground_state": {"method": "r²SCAN", "program": "our DFT code", "energy_above_hull_meV_per_atom": 15, "magnetic_order": "none"}, "notes_on_the_results": {"notes": ["At Ni, Ge1 and Ge2, a coarser mesh of k-points may change the gradient by up to a quarter, or by 0.04 × 10²¹ V/m² where it is small."]}, "run_times": {"this_property": ["Our DFT code, r²SCAN single point with electric field gradients, 2 runs (5 atoms): 25 s (2,025 k-points) and 55 s (4,500 k-points) on 4 vCPUs (AMD EPYC)."]}}